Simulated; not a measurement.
{"formula": "LiCeCu2P2", "space_group": "P-3m1", "property": "plasma frequency and Fermi velocity", "method": {"name": "r²SCAN", "program": "The DFT code and BoltzTraP2 26.3.1", "known_error": "In our tests on 28 metals, its plasma frequencies missed the measured ones by 13% in the median and were mostly too high, most of all in the magnets Fe and FeSn, at 1.7 and 2.6 times the measured."}, "notes": ["BoltzTraP2 interpolated the bands from 664 irreducible k-points. The sums over the Fermi surface are at 300 K, without spin–orbit coupling. The plasma frequency is Drude's, unscreened. All electrons are taken to have one mean free path λ, which isn't calculated. Correlations that make electrons heavier are left out.", "These are the figures of the magnetic order that is given, and can change much with that order.", "Where Ce's 4f states lie at the Fermi level, their correlation can make the real velocity and plasma frequency far lower.", "The remaining notes are on the crystal's structure and ground state.", "r²SCAN leaves the 4f electron of trivalent Ce at the Fermi level, which can make an insulator a metal. A partly filled 4f shell has several states in r²SCAN, and a calculation can end in one that is up to 0.1 eV per atom above the lowest.", "r²SCAN can give a metal moments that are too large, or that the real one lacks, and can choose the wrong order."], "caution": "Some of these results are doubtful; see the notes after them.", "structure": {"cell": {"a": 4.017, "c": 6.787}, "sites": [["Li", "1a", 0, 0, 0], ["Ce", "1b", 0, 0, 0.5], ["Cu", "2d", "1/3", "2/3", 0.1575], ["P", "2d", "1/3", "2/3", 0.773]], "relaxed_in": "r²SCAN", "starting_structure": "a calculated one from the Materials Project"}, "values": {"plasma_frequency_eV": 1.19, "rms_fermi_velocity_1e5_m_per_s": 1.79, "resistivity_times_mean_free_path_1e-16_ohm_m2": 115, "lowest_plasma_frequency_eV": 1.01, "highest_plasma_frequency_eV": 1.48, "resistivity_times_mean_free_path_along_best_axis_1e-16_ohm_m2": 92.8, "resistivity_times_mean_free_path_along_worst_axis_1e-16_ohm_m2": 130, "spin_polarisation_of_current_percent": -10}, "ground_state": {"method": "r²SCAN", "program": "dft", "energy_above_hull_meV_per_atom": 0, "magnetic_order": "ferromagnetic", "kind_of_order_is_decided_in_this_method": false}, "notes_on_the_results": {"notes": ["The plasma frequency is 1.01 eV in the ab plane and 1.48 along c, with a root mean square of 1.19.", "The resistivity times λ is 130 × 10⁻¹⁶ Ω m² in the ab plane and 92.8 along c, with a harmonic mean of 115.", "The mean plasma frequency is 0.80 eV for the majority spin and 0.88 eV for the minority spin, which add in squares. In these sums the two spins have 0.25 and 0.02 states per eV and atom, with root-mean-square velocities of 1.25 and 5.00 × 10⁵ m/s. With one relaxation time, the current's spin polarisation is 10%, in favour of the minority spin.", "In this method it has few carriers, whose number rests on a slight overlap of the bands, so these figures are only rough.", "The remaining notes are on the crystal's structure and ground state.", "The magnetic order is undecided, since the lowest states are too close to rank with confidence."]}, "run_times": {"this_property": ["r²SCAN single point with band energies, 5 runs (6 atoms, 1,152 k-points, spin-polarised): from 50 s (bands at 320 k-points) to 87 s (bands at 101 k-points) on 16 vCPUs (AMD EPYC), summing to 5.0 min.", "BoltzTraP2, band interpolation and Boltzmann transport, 3 runs (6 atoms, 7 bands): from 5 s (101 irreducible k-points) to 6 s (664 irreducible k-points) on 4 vCPUs (AMD EPYC), summing to 17 s.", "Together these used 82 vCPU-minutes."]}}